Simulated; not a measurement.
{"formula": "NiPu2HfS5", "space_group": "Cmc2_1", "property": "plasma frequency and Fermi velocity", "method": {"name": "r²SCAN", "program": "The DFT code and BoltzTraP2 26.3.1", "known_error": "In our tests on 28 metals, its plasma frequencies missed the measured ones by 13% in the median and were mostly too high, most of all in the magnets Fe and FeSn, at 1.7 and 2.6 times the measured."}, "notes": ["BoltzTraP2 interpolated the bands from 327 irreducible k-points. The sums over the Fermi surface are at 300 K, without spin–orbit coupling. The plasma frequency is Drude's, unscreened. All electrons are taken to have one mean free path λ, which isn't calculated. Correlations that make electrons heavier are left out.", "In reality an actinide's 5f bands are much changed by spin–orbit coupling and by correlation, which are left out, so these figures are only a rough guide wherever those bands reach the Fermi level.", "These are the figures of the magnetic order that is given, and can change much with that order.", "The remaining notes are on the crystal's structure and ground state.", "A partly filled 5f shell has several states in r²SCAN, and a calculation can end in one that is up to 0.1 eV per atom above the lowest, with another gap and another ranking of the magnetic orders. In our tests, r²SCAN's volumes for metals with moments on plutonium ran from 6% too small to 10% too large.", "The ground state's moments on plutonium are the spins alone, without the orbital moments that spin–orbit coupling brings. The real moments on plutonium, and their order, may be quite different, and in many such metals they vanish.", "DFT can miss strong correlation in the 5f bands of plutonium, so the real states at the Fermi level may be quite different.", "r²SCAN can give a metal moments that are too large, or that the real one lacks, and can choose the wrong order."], "caution": "Some of these results are doubtful; see the notes after them.", "structure": {"cell": {"a": 3.726, "b": 16.196, "c": 11.588}, "sites": [["Ni", "4a", 0, 0.0638, 0], ["Pu", "4a", 0, 0.3789, 0.2782], ["Pu", "4a", 0, 0.394, 0.9263], ["Hf", "4a", 0, 0.3235, 0.5993], ["S", "4a", 0, 0.0003, 0.8328], ["S", "4a", 0, 0.1612, 0.5992], ["S", "4a", 0, 0.1943, 0.2551], ["S", "4a", 0, 0.1949, 0.9464], ["S", "4a", 0, 0.4762, 0.5985]], "relaxed_in": "r²SCAN", "starting_structure": "a calculated one from the Alexandria database"}, "values": {"plasma_frequency_eV": 0.2, "rms_fermi_velocity_1e5_m_per_s": 0.88, "resistivity_times_mean_free_path_1e-16_ohm_m2": null, "lowest_plasma_frequency_eV": 0.1, "highest_plasma_frequency_eV": 0.28, "resistivity_times_mean_free_path_along_best_axis_1e-16_ohm_m2": 691, "resistivity_times_mean_free_path_along_worst_axis_1e-16_ohm_m2": null, "spin_polarisation_of_current_percent": 43}, "ground_state": {"method": "r²SCAN", "program": "dft", "energy_above_hull_meV_per_atom": 10, "magnetic_order": "ferrimagnetic", "kind_of_order_is_decided_in_this_method": false}, "notes_on_the_results": {"notes": ["The plasma frequency is 0.28 eV along a, 0.18 along c and 0.10 along b, with a root mean square of 0.20.", "The resistivity times λ is 691 × 10⁻¹⁶ Ω m² along a, 1400 along c and 3700 along b, with a harmonic mean of 1200. A product of over 999 isn't given as a value, since it is only rough, and the k-mesh's noise can make it far too low.", "The mean plasma frequency is 0.17 eV for the majority spin and 0.11 eV for the minority spin, which add in squares. In these sums the two spins have 0.03 and 0.00 states per eV and atom. With one relaxation time, the current's spin polarisation is 43%, in favour of the majority spin.", "A plasma frequency under 0.2 eV may be mostly the k-mesh's noise.", "In this method it has few carriers, whose number rests on a slight overlap of the bands, so these figures are only rough.", "The remaining notes are on the crystal's structure and ground state.", "The magnetic order is undecided, since the lowest states are too close to rank with confidence.", "The ground state's bands, in r²SCAN, touch or overlap only slightly, and that functional can close a real gap.", "Spin–orbit coupling takes the ground state's density of states at the Fermi level from 0.09 to 0.22 per eV per atom."]}, "run_times": {"this_property": ["r²SCAN single point with band energies, 5 runs (18 atoms, 324 k-points, spin-polarised): from 3.5 min (bands at 133 k-points) to 15 min (bands at 320 k-points) on 16 vCPUs, summing to 45 min.", "BoltzTraP2, band interpolation and Boltzmann transport, 3 runs (18 atoms): from 3 s (18 bands, 54 irreducible k-points) to 4 s (18 bands, 327 irreducible k-points) on 4 vCPUs (AMD EPYC), summing to 10 s.", "Together these used 12 vCPU-hours."]}}